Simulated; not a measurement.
{"formula": "BaCu2GeSeS3", "space_group": "P1", "property": "orbital make-up of the electronic states", "method": {"name": "r²SCAN, with Löwdin's projections of the states", "program": "our DFT code", "known_error": "In our tests on 61 crystals, our DFT code and VASP agreed within 0.05 eV on a centre and 1 point on a share nine times in ten, but another choice of orbitals often changes a share by 10 to 60% of itself, and typically moves a centre by 0.1 eV, or by 0.3 for an early metal's d and 0.7 for a metal's p."}, "notes": ["Our DFT code projects the states on free atoms' orbitals, made orthogonal by Löwdin's method, and our own script averages over energy, so counts and shares are approximate.", "A shell's centre is the mean energy of the middle 80% of its filled states, over all its element's atoms, and its marks are the means around their 10% and 90% points. Its count includes its share of the bonds, so a formally empty shell has one too.", "Energies are from the valence-band top, and states are counted down to −12 eV, or −17 for Ba 5p, Ge 4s, Ge 4p, Se 4p and S 3p. A shell may have gaps between its marks, so its centre is a mean and needn't be a level. Weight in a distant band can pull a mark far out, and the centre too.", "The shares of the highest filled and the lowest empty state are means over any states that are degenerate with them. Those within 0.3 eV can differ, since a flatter band nearby can outweigh that state.", "The rest of the states lies in shells that aren't named, such as most elements' outer s, or in no orbital, as between the atoms. Most metals' empty p shells aren't projected on, so their neighbours' counts and shares take in part of that weight.", "The empty d shell of Ba is projected on for the shares, and not for the counts.", "The d shell of Ba is wide enough to take in part of the neighbours' states, so its weight in the filled states can be too high.", "These states are calculated without spin–orbit coupling, which would split Ba 5p and Se 4p.", "The remaining notes are on the crystal's structure and ground state.", "r²SCAN puts Cu's and Ag's filled d levels too high, so such a compound's gap is typically 0.6 to 1.1 eV too narrow, and can close."], "values": {"filled_shells": {"Ba 5p": {"electrons_per_atom": 6.0, "centre_eV": -13.45, "lower_mark_eV": -14.2, "upper_mark_eV": -12.9}, "Cu 3d": {"electrons_per_atom": 9.8, "centre_eV": -2.08, "lower_mark_eV": -3.6, "upper_mark_eV": -1.3}, "Ge 4s": {"electrons_per_atom": 1.2, "centre_eV": -10.87, "lower_mark_eV": -15.2, "upper_mark_eV": -7.1}, "Ge 4p": {"electrons_per_atom": 2.2, "centre_eV": null, "lower_mark_eV": null, "upper_mark_eV": -3.4}, "Se 4p": {"electrons_per_atom": 4.8, "centre_eV": -3.39, "lower_mark_eV": -5.9, "upper_mark_eV": -1.4}, "S 3p": {"electrons_per_atom": 4.9, "centre_eV": -3.75, "lower_mark_eV": -6.2, "upper_mark_eV": -1.6}}, "shares_within_0.3_eV_of_the_valence_band_top_percent": {"Cu 3d": 48, "S 3p": 28, "Se 4p": 11, "Ge 4p": 1, "Ba 5d": 1, "the rest": 12}, "shares_within_0.3_eV_of_the_conduction_band_bottom_percent": {"Ge 4s": 27, "S 3p": 25, "Ba 5d": 23, "Se 4p": 9, "Cu 3d": 5, "Ge 4p": 1, "the rest": 11}, "shares_of_the_highest_filled_state_percent": {"Cu 3d": 46, "S 3p": 30, "Se 4p": 11, "the rest": 11}, "shares_of_the_lowest_empty_state_percent": {"Ge 4s": 27, "Ba 5d": 25, "S 3p": 23, "Se 4p": 9, "Cu 3d": 5, "the rest": 11}}, "structure": {"cell": {"a": 6.283, "b": 6.287, "c": 6.332, "alpha": 60.86, "beta": 80.69, "gamma": 61.14}, "sites": [["Ba", "1a", 0, 0, 0], ["Cu", "1a", 0.3333, 0.4901, 0.6599], ["Cu", "1a", 0.6691, 0.4962, 0.3522], ["Ge", "1a", 0.5043, 0.9819, 0.513], ["Se", "1a", 0.4884, 0.3818, 0.1643], ["S", "1a", 0.1747, 0.9377, 0.5024], ["S", "1a", 0.5076, 0.0394, 0.8345], ["S", "1a", 0.8398, 0.6135, 0.5195]], "relaxed_in": "r²SCAN", "starting_structure": "a calculated one from the Open Quantum Materials Database"}, "ground_state": {"method": "r²SCAN", "program": "our DFT code", "energy_above_hull_meV_per_atom": 49, "magnetic_order": "none"}, "notes_on_the_results": {"notes": ["Part of Ge 4p lies far down, among the s bands, which pull its lower mark down to −14.0 eV, and can pull its centre too, which comes out at −7.34 eV, so neither is given as a value.", "The highest energy at which Ba 5p holds most of the states is −12.73 eV, and the next band begins 3.95 eV above that."]}, "run_times": {"this_property": ["Our DFT code, r²SCAN single point with density of states, 2 runs (8 atoms, 6×6×6 k-mesh, 1,200-point k-mesh for the density of states): 74 to 76 s each on 16 vCPUs (AMD EPYC).", "Of these, the runs added for the analysis of the shells (methods run: r²SCAN) used 20 vCPU-minutes.", "Of these, the runs added for the analysis of the band edges (methods run: r²SCAN) used 20 vCPU-minutes.", "A calculation may also rest on runs that weren't added for it."]}}